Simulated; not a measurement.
{"formula": "Zr2Au3Al", "space_group": "Fmmm", "property": "plasma frequency and Fermi velocity", "method": {"name": "r²SCAN", "program": "The DFT code and BoltzTraP2 26.3.1", "known_error": "In our tests on 28 metals, its plasma frequencies missed the measured ones by 13% in the median and were mostly too high, most of all in the magnets Fe and FeSn, at 1.7 and 2.6 times the measured."}, "notes": ["BoltzTraP2 interpolated the bands from 1066 irreducible k-points. The sums over the Fermi surface are at 300 K, without spin–orbit coupling. The plasma frequency is Drude's, unscreened. All electrons are taken to have one mean free path λ, which isn't calculated. Correlations that make electrons heavier are left out."], "structure": {"cell": {"a": 5.893, "b": 9.276, "c": 16.044}, "sites": [["Zr", "8f", 0.25, 0.25, 0.25], ["Zr", "8g", 0.2451, 0, 0], ["Au", "8i", 0, 0, 0.1708], ["Au", "16m", 0, 0.2389, 0.4138], ["Al", "8i", 0, 0, 0.3325]], "relaxed_in": "r²SCAN", "starting_structure": "a calculated one from the Alexandria database"}, "values": {"plasma_frequency_eV": 4.63, "rms_fermi_velocity_1e5_m_per_s": 5.38, "resistivity_times_mean_free_path_1e-16_ohm_m2": 12.9, "lowest_plasma_frequency_eV": 2.76, "highest_plasma_frequency_eV": 6.96, "resistivity_times_mean_free_path_along_best_axis_1e-16_ohm_m2": 6.01, "resistivity_times_mean_free_path_along_worst_axis_1e-16_ohm_m2": 32.5}, "ground_state": {"method": "r²SCAN", "program": "dft", "energy_above_hull_meV_per_atom": 35, "magnetic_order": "none"}, "notes_on_the_results": {"notes": ["The plasma frequency is 6.96 eV along a, 2.90 along b and 2.76 along c, with a root mean square of 4.63. On their own k-mesh, these sums have 0.52 states per eV and atom at the Fermi level.", "The resistivity times λ is 6.01 × 10⁻¹⁶ Ω m² along a, 28.7 along b and 32.5 along c, with a harmonic mean of 12.9."]}, "run_times": {"this_property": ["r²SCAN single point with band energies, 7 runs (12 atoms, 245 k-points): from 9 s (bands at 72 k-points) to 47 s (bands at 1,066 k-points) on 16 vCPUs (AMD EPYC), summing to 2.9 min.", "BoltzTraP2, band interpolation and Boltzmann transport, 4 runs (12 atoms, 8 bands): from 4 s (176 irreducible k-points) to 10 s (1,066 irreducible k-points) on 4 vCPUs (AMD EPYC), summing to 25 s.", "Together these used 49 vCPU-minutes."]}}